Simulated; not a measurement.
{"formula": "HfTaAl6", "space_group": "P4/mmm", "property": "electric field gradients and quadrupole couplings", "method": {"name": "r²SCAN", "program": "dft", "known_error": "In our tests on 74 crystals, 83 quadrupole couplings of various elements lay typically 10% from the measured ones, and within 25% four times in five, though small ones can be far off."}, "notes": ["The gradients are for atoms at rest. Vzz is the tensor's principal value of largest size. A coupling is the size of eQVzz/h, for the isotope's tabulated quadrupole moment Q (Stone, IAEA, INDC(NDS)-0833, 2021). A site's number counts its element's sites in the structure's order.", "Spin–orbit coupling is left out, which can move the gradients at and beside Hf and Ta. In our tests it moved some heavy elements' by next to nothing, and Bi's in Bi₂Se₃ by over half."], "caution": "Some of these results are doubtful; see the notes after them.", "values": {"sites": {"Hf": {"Vzz_1e21_V_per_m2": -9.97, "asymmetry": 0.0, "isotope": "177Hf", "quadrupole_coupling_size_MHz": 813, "highest_NQR_line_MHz": 174}, "Ta": {"Vzz_1e21_V_per_m2": -23.5, "asymmetry": 0.0, "isotope": "181Ta", "quadrupole_coupling_size_MHz": 1802, "highest_NQR_line_MHz": 386}, "Al1": {"Vzz_1e21_V_per_m2": 3.94, "asymmetry": 0.0, "Vzz_axis": "along c", "isotope": "27Al", "quadrupole_coupling_size_MHz": 14.0, "highest_NQR_line_MHz": 4.19}, "Al2": {"Vzz_1e21_V_per_m2": 4.11, "asymmetry": 0.0, "Vzz_axis": "along c", "isotope": "27Al", "quadrupole_coupling_size_MHz": 14.6, "highest_NQR_line_MHz": 4.37}, "Al3": {"Vzz_1e21_V_per_m2": -1.13, "asymmetry": 0.38, "Vzz_axis": "along c", "isotope": "27Al", "quadrupole_coupling_size_MHz": 4.02, "highest_NQR_line_MHz": 1.17}}}, "structure": {"cell": {"a": 3.872, "c": 8.702}, "sites": [["Hf", "1a", 0, 0, 0], ["Ta", "1d", 0.5, 0.5, 0.5], ["Al", "1b", 0, 0, 0.5], ["Al", "1c", 0.5, 0.5, 0], ["Al", "4i", 0, 0.5, 0.2552]], "relaxed_in": "r²SCAN", "starting_structure": "a calculated one, made by putting other elements into a structure from the Materials Project or the Crystallography Open Database and relaxing it with the learned potential PET-OMat"}, "ground_state": {"method": "r²SCAN", "program": "dft", "energy_above_hull_meV_per_atom": 8, "magnetic_order": "none"}, "notes_on_the_results": {"notes": ["By Löwdin's projections, Al1's p orbital along the axis of Vzz holds 0.54 electrons, and the two across it 0.75 each on average; Al2's p orbital along the axis of Vzz holds 0.53 electrons, and the two across it 0.76 each on average; Al3's p orbital along the axis of Vzz holds 0.81 electrons, and the two across it 0.71 each on average. These counts move charge from anions to cations, so they compare only between sites with like neighbours, and to about 0.03 electron. In our tests such counts followed large changes of a gradient, but not always those of about 10%.", "At Hf and Ta, a coarser mesh of k-points may change the gradient by up to a quarter, or by 0.04 × 10²¹ V/m² where it is small."]}, "run_times": {"this_property": ["r²SCAN single point with electric field gradients (8 atoms, 3,072 k-points): 8 s on 16 vCPUs (AMD EPYC).", "r²SCAN single point with electric field gradients (8 atoms, 1,440 k-points): 15 s on 4 vCPUs (AMD EPYC).", "r²SCAN single point (8 atoms, 648 k-points): 10 s on 4 vCPUs (AMD EPYC).", "Together these used 3.8 vCPU-minutes."]}}